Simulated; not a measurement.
{"subject": "A step of wet etching: the Ge–Ge bond of GeH₃–GeH₃, attacked in water by ClO⁻, as an oxidant, with 3 further water molecules", "context": "The cluster is a free molecule that stands for one site of germanium, with no lattice to hold it. The etchant is met in alkaline hypochlorite. Clusters and etchants are crossed systematically, so this needn't be a workable etch, and one step's rate isn't a film's etch rate.", "cluster_smiles": "[GeH3:1][GeH3:2]", "etchant_smiles": "[O-:3][Cl:4]", "numbered_atoms": "1 is the centre, 2 leaves it, and 3 or an atom like it attacks, and parts from 4. Protons on N, O, S and halogens are free to move, so the names are of the starting forms.", "total_charge": -1, "method": {"search": "A learned potential (OrbMol-v2), with a correction for the solvent that we fitted to DFT, searched at random for the complexes, intermediates and saddles, with protons passing directly or by way of the other molecules. It kept only paths on which the named etchant breaks the named bond, though a water may bind the centre too, and which leave the cluster's other bonds whole. So an attack by another of the molecules, on another bond or on a capping group may be faster. Most of that search ran on a quicker network that we taught to copy the potential, which then refined the lowest. All structures are closed shells, so no path by way of radicals, or of the solid's own electrons and holes, was searched.", "structures_and_vibrations": "B3LYP-D4 in PySCF, in a C-PCM continuum of water with SMD's radii (but at least 2 Å for metals), then converged the lowest candidates, followed each saddle downhill to both its ends by relaxations in short steps, and gave the vibrations, by differences of its forces. Its basis is def2-SVP on H to F, and def2-TZVP on heavier atoms without the main groups' f functions, with diffuse functions on N, chalcogens and halogens. Every structure, vibration and energy here is from DFT or beyond. ", "energies": "Final energies are single points by PySCF, in the def2-TZVPD basis with density fitting, in SMD's continuum of water at 25 °C, with SMD18's radii for Br and I and at least 2 Å for each metal. Elements past Kr have def2's scalar-relativistic core potentials, and there is no other relativity, no spin–orbit coupling and no counterpoise correction. The second continuum is C-PCM, with 1.2 times the van der Waals radii (1.32 Å for H, and at least 2.4 Å for metals) and no surface tensions. The values in a vacuum are on the same structures. There most ions with two or more negative charges don't bind their last electrons, which only the basis holds in. CCSD(T) is a composite estimate of its basis limit in a vacuum, with ωB97M-V's solvation energy added: Hartree–Fock in quadruple zeta, MP2's correlation extrapolated from triple and quadruple zeta (both by PySCF), and Psi4's DLPNO-CCSD(T) less its local MP2 in triple zeta, with its normal cut-offs, but for a tight one on pairs and looser ones on triples. The bases are jun-cc-pV(n+d)Z for H, B to F and Al to Cl, cc-pwCVnZ for the d block, and aug-cc-pwCVnZ less its highest diffuse shell for the heavier p block, with core potentials from Cu on. The d block's outer cores and the heavier p block's d shells are correlated, and other cores are frozen. On 14 small reactions of ours, the local approximation was 0.014 eV (0.6% of their mean size) from canonical CCSD(T) on average, and at most 0.04 eV (3%), and bound every complex a little too weakly.", "charges_and_bond_orders": "Charges, Wiberg's bond orders (both in intrinsic atomic orbitals) and frontier levels are ωB97M-V's in SMD. Atoms are numbered by their lines in that point's own structure, and angles are in degrees.", "free_energies": "A free energy adds to each method's energy the zero-point and thermal terms of a rigid rotor and harmonic oscillator, with Grimme's free-rotor entropy for soft modes, at 1 mol/L. Each state is the lowest arrangement that was found for it, with no symmetry number or entropy of conformers, so values are for one bond. Changes of conformer and of hydrogen bonds, the moves of protons away from an intermediate's centre or within the reactants' and products' complexes, and a metal's uptake of water are all taken to be fast.", "barriers_and_rates": "The barrier is the largest rise in free energy along the path, from the separate reactants, their complex, or any intermediate that is reached before that rise's top. B3LYP-D4, with estimated thermal terms, judges which minima off the path are so reached. But where such a minimum seemed deep enough to raise the barrier, and its way in lay within about 30 kJ/mol of that top, ωB97M-V at 25 °C settles it for all methods. Every method's barrier is along the path that is lowest by ωB97M-V, which needn't be its own lowest. Rates are Eyring's, with no tunnelling or recrossing. The continuum is that of pure water at 25 °C at every temperature, which is a rough stand-in for a hot or concentrated bath, and its own entropy is counted in the energy. Bringing molecules together costs a gas's entropy here, so a barrier from the separate reactants probably grows too fast with temperature, by roughly 15 kJ/mol in 100 K, and these rates give no reliable activation energy."}, "known_errors": "These calculations missed their check against measurements, in every method. On 31 measured rates of molecules in water, ωB97M-V's barriers are 13 kJ/mol (17%) off on average, which is over a hundredfold in rate. It orders 49 of 53 clearly different pairs of molecules' rates rightly, but its differences are about as far off as the measured ones are large. Against 19 etch rates of Si, Ge and their compounds, each taken as one site's barrier, it's 27 kJ/mol (30%) off, and orders only 16 of 21 clear pairs rightly, so it doesn't predict selectivities. Its 22 activation energies are 30 kJ/mol (51%) too low on average. No molecule tested an oxidation, fluoride's attack on Si, or any bond of Si or Ge but Si–O, and nothing tested HfO₂, ZrO₂, a low-k film or any III–V compound but AlN. For bonds of Ge, ωB97M-V rightly makes SiGe slower than Si in TMAH, but with a barrier 40 kJ/mol (46%) too high. That of Ge in H₂O₂ is 57 (83%) too high, which wrongly makes it slower than Si there, though it really etches far faster. The products' complex is the lowest oxidised form that was found, which may lie further steps beyond the last saddle. The search sought only the transfer of the oxidant's O, and not of its Cl, which may be much faster. In our own tests, three new searches in place of the one, with an earlier and less thorough way of following them up, moved 102 barriers by 4 kJ/mol (6%) on average, 13 of them by over 10, and by at most 26. Converging and vibrating the structures again in a triple-zeta basis on every atom moved 21 smaller cases' barriers by 1.2 kJ/mol (1.4%) on average, and by at most 4. The forces leave out the grid's response. Adding it, on a finer grid, moved 34 structures' free energies by 0.3 kJ/mol on average (0.4% of a typical barrier), and by at most 3.", "separate_reactants": {"about": "The zero of every level is the cluster alone at 1 mol/L, and the etchant together with its waters at 1 mol/L, each in the continuum.", "cluster": {"centre": "Ge1", "centre's_charge": 0.27, "centre's_neighbours": [{"atoms": "Ge1–Ge2", "group": "GeH₃, which leaves", "length_ang": 2.433, "bond_order": 1.0, "charge": 0.27}, {"atoms": "Ge1–H3", "group": "H", "length_ang": 1.543, "bond_order": 0.97, "charge": -0.09, "angle_from_the_leaving_atom": 111}, {"atoms": "Ge1–H4", "group": "H", "length_ang": 1.543, "bond_order": 0.97, "charge": -0.09, "angle_from_the_leaving_atom": 111}, {"atoms": "Ge1–H5", "group": "H", "length_ang": 1.543, "bond_order": 0.97, "charge": -0.09, "angle_from_the_leaving_atom": 111}], "highest_filled_eV": -9.832, "lowest_empty_eV": 1.434}, "etchant_with_its_waters": {"molecules": "OCl⁻ + 3 H₂O", "highest_filled_eV": -9.177, "imaginary_modes_counted_as_real_per_cm": ["35i"]}}, "mechanism": "oxidation in one step", "lowest_path_found": [{"point": "the reactants' complex", "molecules": "Ge₂H₆ + OCl⁻ + 3 H₂O", "free_energy_at_25_C_kJ_per_mol": {"ωB97M-V": 32.1, "PBE0-D3(BJ)": 31.5, "r²SCAN-D4": 31.9, "LC-ωPBE-D3(BJ)": 32.3, "ωB97M-V in C-PCM": 43.2}, "energy_without_thermal_terms_by_ωB97M-V_kJ_per_mol": -21.0, "centre": "Ge1", "centre's_charge": 0.26, "centre's_neighbours": [{"atoms": "Ge1–Ge2", "group": "GeH₃, which leaves", "length_ang": 2.432, "bond_order": 1.0, "charge": 0.27}, {"atoms": "Ge1–H8", "group": "H", "length_ang": 1.544, "bond_order": 0.97, "charge": -0.09, "angle_from_the_leaving_atom": 110}, {"atoms": "Ge1–H9", "group": "H", "length_ang": 1.541, "bond_order": 0.97, "charge": -0.09, "angle_from_the_leaving_atom": 111}, {"atoms": "Ge1–H10", "group": "H", "length_ang": 1.54, "bond_order": 0.97, "charge": -0.09, "angle_from_the_leaving_atom": 111}]}, {"point": "saddle 1", "what": "Between the two ends of its descents, Ge1–O3 forms, Ge2–O3 forms, Ge1–Ge2 breaks and O3–Cl4 breaks.", "unstable_mode_per_cm": "466i", "that_mode_mostly_changes": ["O3–Cl4", "Ge1–O3", "Ge2–O3"], "free_energy_at_25_C_kJ_per_mol": {"ωB97M-V": 129.7, "PBE0-D3(BJ)": 115.8, "r²SCAN-D4": 86.8, "LC-ωPBE-D3(BJ)": 161.0, "ωB97M-V in C-PCM": 122.3}, "energy_without_thermal_terms_by_ωB97M-V_kJ_per_mol": 66.9, "centre": "Ge1", "centre's_charge": 0.23, "centre's_neighbours": [{"atoms": "Ge1–Ge2", "group": "GeH₃(O), which leaves", "length_ang": 2.572, "bond_order": 0.71, "charge": 0.47}, {"atoms": "Ge1–O3", "group": "O(Cl)(Ge)", "length_ang": 2.611, "bond_order": 0.19, "charge": -0.64, "hydrogen_bonds_accepted": 2, "angle_from_the_leaving_atom": 46}, {"atoms": "Ge1–H8", "group": "H", "length_ang": 1.54, "bond_order": 0.95, "charge": -0.1, "angle_from_the_leaving_atom": 130}, {"atoms": "Ge1–H9", "group": "H", "length_ang": 1.551, "bond_order": 0.95, "charge": -0.1, "angle_from_the_leaving_atom": 102}, {"atoms": "Ge1–H10", "group": "H", "length_ang": 1.551, "bond_order": 0.95, "charge": -0.1, "angle_from_the_leaving_atom": 101}], "other_changing_bonds": [{"atoms": "Ge2–O3", "length_ang": 2.032, "bond_order": 0.38}, {"atoms": "O3–Cl4", "length_ang": 1.951, "bond_order": 0.74}]}, {"point": "the products' complex", "molecules": "Ge₂H₆O + Cl⁻ + 3 H₂O", "free_energy_at_25_C_kJ_per_mol": {"ωB97M-V": -311.2, "PBE0-D3(BJ)": -295.2, "r²SCAN-D4": -302.0, "LC-ωPBE-D3(BJ)": -307.8, "ωB97M-V in C-PCM": -303.0}, "energy_without_thermal_terms_by_ωB97M-V_kJ_per_mol": -374.4, "centre": "Ge1", "centre's_charge": 0.81, "centre's_neighbours": [{"atoms": "Ge1–Ge2", "group": "GeH₃(O), which leaves", "length_ang": 3.25, "bond_order": 0, "charge": 0.81}, {"atoms": "Ge1–O3", "group": "O(Ge)", "length_ang": 1.825, "bond_order": 0.72, "charge": -0.9, "hydrogen_bonds_accepted": 2}, {"atoms": "Ge1–H8", "group": "H", "length_ang": 1.537, "bond_order": 0.94, "charge": -0.1}, {"atoms": "Ge1–H9", "group": "H", "length_ang": 1.537, "bond_order": 0.94, "charge": -0.1}, {"atoms": "Ge1–H10", "group": "H", "length_ang": 1.535, "bond_order": 0.94, "charge": -0.1}], "imaginary_modes_counted_as_real_per_cm": ["30i", "23i"]}], "barrier": {"at_25_C_kJ_per_mol": {"ωB97M-V": 129.7, "PBE0-D3(BJ)": 115.8, "r²SCAN-D4": 86.8, "LC-ωPBE-D3(BJ)": 161.0, "ωB97M-V in C-PCM": 122.3}, "range_over_the_methods_kJ_per_mol": 74.2, "that_range_as_percent_of_ωB97M-V's_barrier": 57, "by_ωB97M-V_it_runs": "from the separate reactants to saddle 1", "its_parts_by_ωB97M-V_kJ_per_mol": {"energy_in_a_vacuum": 18.2, "the_continuum": 48.7, "zero_point_energy": 8.3, "thermal_enthalpy": -1.7, "minus_T_times_entropy": 56.2}, "the_same_rise_by_the_structures'_B3LYP-D4_kJ_per_mol": 112.0}, "rates": [{"celsius": 25, "barrier_by_ωB97M-V_kJ_per_mol": 129.7, "log10_of_the_rate_per_second_with_1_mol_per_L_of_etchant": {"ωB97M-V": -9.9, "PBE0-D3(BJ)": -7.5, "r²SCAN-D4": -2.4, "LC-ωPBE-D3(BJ)": -15.4, "ωB97M-V in C-PCM": -8.6}, "log10_of_the_dilute_rate_constant_from_the_separate_reactants_by_ωB97M-V_L_per_mol_s": -9.9}, {"celsius": 80, "barrier_by_ωB97M-V_kJ_per_mol": 139.6, "log10_of_the_rate_per_second_with_1_mol_per_L_of_etchant": {"ωB97M-V": -7.8, "PBE0-D3(BJ)": -5.7, "r²SCAN-D4": -1.4, "LC-ωPBE-D3(BJ)": -12.4, "ωB97M-V in C-PCM": -6.7}}], "net_reaction": {"about": "That bond's reaction with the neutral reagent, between separate molecules in the continuum with no explicit water, each at 1 mol/L but for water, which is pure. The path's own products may differ from these, as by taking up water. Against eight measured equilibria, ωB97M-V's net reactions are 28 kJ/mol (109%) too favourable for the four in which HF replaces a borate's OH, and 6 (47%) off on average for the rest.", "smiles": "OCl + [GeH3][GeH3] >> Cl + [GeH3][O][GeH3]", "free_energy_at_25_C_kJ_per_mol": {"ωB97M-V": -261.8, "PBE0-D3(BJ)": -246.9, "r²SCAN-D4": -257.6, "LC-ωPBE-D3(BJ)": -263.8, "CCSD(T)": -262.7, "ωB97M-V in C-PCM": -259.0}, "energy_without_thermal_terms_by_ωB97M-V_kJ_per_mol": -264.4}, "starts_in_the_search": 8159, "series": ["Ge–GeH₃, with H or GeH₃ on the centre, in which what changes is the number of GeH₃ groups on the centre", "Ge–GeH₃, with H or OH on the centre, in which what changes is the number of OH groups on the centre", "Ge–GeH₃, with H or F on the centre, in which what changes is the number of F groups on the centre", "MH₃–M′H₃, in which what changes is the elements M and M′", "GeH₃–GeH₃ with each etchant"], "structures_ang": {"the separate cluster": ["Ge -0.333 -0.964 0.664", "Ge 0.333 0.964 -0.664", "H 0.904 -1.778 1.098", "H -1.261 -1.890 -0.148", "H -1.086 -0.516 1.933", "H -0.903 1.782 -1.091", "H 1.267 1.886 0.146", "H 1.079 0.516 -1.937"], "the reactants' complex": ["Ge -0.132 1.638 -1.171", "Ge 2.008 1.803 -0.026", "O -1.207 -1.652 0.718", "Cl -1.706 -3.094 1.472", "O -2.784 -1.260 -1.392", "O -0.388 0.024 2.620", "O 1.190 -2.117 -0.355", "H -0.344 2.877 -2.067", "H -0.185 0.385 -2.066", "H -1.292 1.571 -0.160", "H 3.169 1.851 -1.041", "H 2.066 3.083 0.834", "H 2.239 0.593 0.905", "H -2.290 -0.636 -1.945", "H -2.192 -1.402 -0.598", "H 0.507 0.275 2.347", "H -0.697 -0.605 1.906", "H 0.293 -1.943 0.052", "H 1.745 -1.391 -0.034"], "saddle 1": ["Ge -1.751 -0.294 -0.682", "Ge -0.304 -2.397 -0.363", "O 0.695 -0.699 0.136", "Cl 2.544 -0.731 0.758", "O -0.062 0.868 2.266", "O 1.344 1.362 -1.588", "O 0.924 3.029 0.693", "H -1.456 1.177 -0.336", "H -2.075 -0.356 -2.197", "H -3.040 -0.696 0.083", "H -1.576 -3.194 -0.907", "H 0.782 -2.831 -1.376", "H -0.102 -3.041 1.028", "H 0.518 0.643 3.009", "H 0.190 0.235 1.544", "H 0.598 1.477 -2.196", "H 1.102 0.573 -1.041", "H 1.088 2.532 -0.137", "H 0.580 2.344 1.307"], "the products' complex": ["Ge 0.207 0.175 2.122", "Ge 2.213 1.643 0.028", "O 0.815 0.541 0.441", "Cl -1.859 -1.414 -2.845", "O 0.832 -1.748 -1.152", "O -1.327 1.281 -1.216", "O -2.834 -1.900 0.121", "H -0.810 1.268 2.484", "H 1.425 0.180 3.060", "H -0.439 -1.213 2.006", "H 1.765 3.084 0.324", "H 2.452 1.394 -1.465", "H 3.402 1.221 0.907", "H 0.020 -1.664 -1.697", "H 0.831 -0.943 -0.588", "H -1.507 0.479 -1.753", "H -0.585 1.016 -0.629", "H -2.534 -1.760 -0.807", "H -2.071 -1.639 0.660"]}, "run_times": ["search by a learned potential (OrbMol-v2) plus a model of solvation, 2 runs (11 to 19 atoms): 164 to 1,116 s each on 16 vCPUs (AMD EPYC).", "convergence of saddles, with the descents to their ends, by B3LYP-D4 in C-PCM water, in PySCF (19 atoms): 761 s on 8 vCPUs (AMD EPYC).", "relaxation of the lowest candidates by B3LYP-D4 in C-PCM water, in PySCF, 2 runs (19 atoms): 390 to 535 s each on 8 vCPUs (AMD EPYC, Intel Xeon).", "vibrations by B3LYP-D4 in C-PCM water, in PySCF, 3 runs (19 atoms): 403 to 743 s each on 16 vCPUs (AMD EPYC, Intel Xeon).", "search by a learned potential (OrbMol-v2) plus a model of solvation, 4 runs (2 to 9 atoms): 9 to 51 s each on 4 vCPUs (AMD EPYC).", "relaxation of the lowest candidates by B3LYP-D4 in C-PCM water, in PySCF, 5 runs (2 to 11 atoms): 16 to 142 s each on 4 vCPUs (AMD EPYC, Intel Xeon).", "vibrations by B3LYP-D4 in C-PCM water, in PySCF, 5 runs (2 to 11 atoms): 7 to 135 s each on 4 vCPUs (AMD EPYC).", "def2-TZVPD single points in PySCF, in four functionals in SMD water, and in ωB97M-V also in C-PCM and a vacuum, 8 runs (2 to 19 atoms): 9 to 435 s each on 4 vCPUs (AMD EPYC)."]}